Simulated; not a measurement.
{"formula": "Hf3GeO8", "space_group": "P-43m", "property": "point defect", "of": {"defect": "interstitial O"}, "method": {"name": "HSE06 supercell at one k-point, with the atoms held where r²SCAN left them after a search in PBEsol, and corrected for its size", "program": "VASP 6.6.1, with our DFT code for the band gap and the permittivities, and pydefect 0.10.1 for the correction", "known_error": "This sort of defect wasn't checked systematically, but donors' levels deeper than 0.1 eV were 0.3 eV from measured ones on average, and anion vacancies' 0.5 eV."}, "notes": ["Only its likeliest places were calculated, so a lower one may have been missed.", "The remaining notes are on the crystal's structure and ground state.", "The gap in r²SCAN is typically 20 to 30% too narrow, by our tests."], "caution": "Some of these results are doubtful; see the notes after them.", "values": {"stable_charges": null, "transition_levels": null}, "structure": {"cell": {"a": 5.036}, "sites": [["Hf", "3c", 0, 0.5, 0.5], ["Ge", "1a", 0, 0, 0], ["O", "4e", 0.2043, 0.2043, 0.2043], ["O", "4e", 0.6997, 0.6997, 0.6997]], "relaxed_in": "r²SCAN", "starting_structure": "a calculated one from the Alexandria database"}, "ground_state": {"method": "r²SCAN", "program": "our DFT code", "energy_above_hull_meV_per_atom": 13, "magnetic_order": "none"}, "notes_on_the_results": {"notes": ["Charges from +2 to −2 were calculated, in a supercell of 96 atoms whose images lie 10.1 Å apart. There, at one mean-value k-point, away from Γ, VASP relaxed 16 defect structures with PBEsol, and then, with r²SCAN, the best at each charge that the defect held. A relaxation stops, often at its first step in the second functional, once it is predicted to gain under 4 meV more in the first or 8 meV in the second, and that gain is counted. One that runs out of steps may have up to 50 meV left. The size correction (after Kumagai and Oba) uses a static permittivity of 19.7.", "VASP then ran HSE06 on five of the defect's structures and on the perfect cell, with the atoms held. Those are the states that were stable in r²SCAN or might become so, and the hybrid hasn't tested any other charge. The valence-band top is the perfect cell's highest level, moved by r²SCAN's step from its k-point to the true top, and the gap of 6.1 eV is HSE06's by our DFT code. These values leave out spin–orbit coupling, which hardly changes the ground state's gap.", "Its levels in HSE06 aren't settled, since not every run finished soundly.", "Counting from the valence-band top, the study from r²SCAN's energies, in the same gap, has (+2/+1) at 0.29 eV; (+1/0) at 1.01 eV; (0/−2) at 2.62 eV. Not all of that study's levels are settled.", "These further numbers aren't settled. By HSE06's own states, at +1, 0, −1 and −2, (+1/0) lies 0.87 eV above the valence-band top, and (0/−2) lies 2.75 eV above the valence-band top.", "Another form of this crystal is 1 meV per atom lower, so this one may be unstable to a distortion that this supercell can't hold."]}, "run_times": {"this_property": ["Our DFT code, r²SCAN single point (12 atoms, 5×5×5 k-mesh): 7 s on 4 vCPUs (AMD EPYC).", "Our DFT code, HSE06 single point with band energies (12 atoms, 54 k-points, bands at 1 k-point): 20 s on 16 vCPUs (AMD EPYC).", "Our DFT code, r²SCAN single point with band energies (12 atoms, 128 k-points, bands at 4 k-points): 7 s on 4 vCPUs (AMD EPYC).", "Our DFT code, r²SCAN DFPT Γ-point phonons, permittivity and Born charges with their ground state (12 atoms, 5×5×5 k-mesh, further k-points of its own for the field's response): 22 s on 16 vCPUs (AMD EPYC).", "pydefect, finite-size charge corrections, 18 runs: 2 to 4 s each on 4 vCPUs, summing to 56 s.", "Its runs, timed or not, include those on the perfect crystal, and the semilocal search for the defect's structures."]}}